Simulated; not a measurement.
{"formula": "Sr2Pt3AlSi4", "space_group": "P-4m2", "property": "Bader charges", "method": {"name": "r²SCAN, with Bader's analysis of the density", "program": "our DFT code", "known_error": "In our tests on over 100 crystals, our DFT code's and VASP's mean charges of an element differed by 0.01 e in the median, and by about 0.3 e at most, in perchlorates, where our DFT code's match a calculation with all the electrons."}, "notes": ["Sites are numbered by element in the order of the structure's list, and are given only where an element's atoms differ by 0.05 e or more.", "A Bader charge is not an oxidation state: in a salt it's usually smaller, and in an alloy it also counts how the atoms share the space.", "Our own script averages the atoms' charges, and gives any maximum of the density on a bond between two like atoms of a non-metal or metalloid to those atoms.", "Electrons between the atoms, as in an electride, count as an atom's unless the density has a maximum there.", "The values leave out spin–orbit coupling."], "values": {"mean_charges_e": {"Sr": 1.38, "Pt": -1.73, "Al": 1.72, "Si": 0.18}, "charges_of_unlike_sites_e": {"Pt1": -1.44, "Pt2": -1.88, "Si1": 0.97, "Si2": 0.94, "Si3": -0.59}, "mean_basin_volumes_Å3": {"Sr": 16.8, "Pt": 25.6, "Al": 8.4, "Si": 16.5}}, "structure": {"cell": {"a": 4.231, "c": 10.319}, "sites": [["Sr", "2g", 0, 0.5, 0.2545], ["Pt", "1a", 0, 0, 0], ["Pt", "2g", 0, 0.5, 0.6187], ["Al", "1b", 0.5, 0.5, 0], ["Si", "1c", 0.5, 0.5, 0.5], ["Si", "1d", 0, 0, 0.5], ["Si", "2g", 0, 0.5, 0.8594]], "relaxed_in": "r²SCAN", "starting_structure": "a calculated one from the Alexandria database"}, "ground_state": {"method": "r²SCAN", "program": "our DFT code", "energy_above_hull_meV_per_atom": 36, "magnetic_order": "none"}, "run_times": {"this_property": ["Our DFT code, r²SCAN single point with Bader charges (10 atoms, 486 k-points): 22 s on 4 vCPUs (AMD EPYC)."]}}